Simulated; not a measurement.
{"formula": "CsTlCdF6", "space_group": "Imma", "property": "relaxed structure and formation energy", "method": {"name": "r²SCAN", "program": "our DFT code", "known_error": "On oxides and halides in our tests, it missed measured formation enthalpies by 0.07 eV per atom and volumes by 1% on average. Its competing phases and elements may have used any of our builds. Put on one zero, their energies agreed within 0.13 meV per atom in nine of ten, but about one magnetic run in fifty ended in another state."}, "notes": ["The values with spin–orbit coupling rest on a further run, with no atom moved. All the others leave it out. In our tests on six compounds, our DFT code and VASP differed by 0.01 eV per atom on average in the coupling's effect on the formation energy.", "The hull is built from a list of measured and predicted phases of these elements, in the same method. Most of those were relaxed by a learned potential and then loosely by DFT, which in a few left the potential's cell as it was.", "Without spin–orbit coupling, which lowers free atoms of Tl, Pb, Bi and Po, the cohesive energy is too high.", "A label such as F1 counts that element's sites, in the structure's order.", "The formation energy is relative to bcc Cs, hcp Tl, hcp Cd and F₂ molecules.", "Our list of phases has no other structure of this formula, so none was compared.", "The gap of a halide in r²SCAN is typically 25 to 35% too narrow, by our tests."], "values": {"formation_energy_eV_per_atom": -2.394, "energy_above_hull_meV_per_atom": 44, "cohesive_energy_eV_per_atom": 3.41, "band_gap_eV": 2.7, "gap_is_direct": true, "least_direct_gap_eV": 2.7, "density_g_per_cm3": 5.09, "volume_Å3_per_atom": 20.45, "magnetic_order": "none", "formation_energy_with_spin_orbit_eV_per_atom": -2.378, "band_gap_with_spin_orbit_eV": 2.7, "least_direct_gap_with_spin_orbit_eV": 2.7, "dimensions_of_bonding": 3, "is_polar": false, "nearest_neighbours_Å": {"Tl–F": 2.14, "Cd–F": 2.16, "Cs–F": 2.99}, "neighbours": {"Cs": "12 F (1 at 2.99 and 11 at 3.40 to 3.93 Å) [2 more F at 4.20 Å]", "Tl": "6 F (4 at 2.14 and 2 at 2.21 Å) [TlF₆ octahedron, angles 84 to 96°]", "Cd": "6 F (2 at 2.16 and 4 at 2.24 Å) [CdF₆ octahedron, angles 83 to 97°]", "F1": "2 Cd at 2.16 Å (131° apart) and 1 Cs at 2.99 Å", "F2": "2 Tl at 2.21 Å (135° apart) and 3 Cs (1 at 3.88 and 2 at 3.93 Å)", "F3": "1 Tl at 2.14 Å, 1 Cd at 2.24 Å (Tl–F–Cd 133°) and 2 Cs at 3.40 and 3.70 Å"}, "shortest_distances_of_other_pairs_Å": {"Cd–Cd": 3.93}, "lowest_mixture_of_other_formulas": [{"formula": "CsTlF4", "space_group": "Pbcm", "share_of_atoms": 0.667, "formation_energy_eV_per_atom": -2.408, "structure_is_from": "the Materials Project"}, {"formula": "CdF2", "space_group": "Fm-3m", "share_of_atoms": 0.333, "formation_energy_eV_per_atom": -2.495, "structure_is_from": "the Materials Project"}], "energy_above_that_mixture_meV_per_atom": 44}, "structure": {"cell": {"a": 7.851, "b": 8.175, "c": 11.472}, "sites": [["Cs", "4e", 0, 0.25, 0.5883], ["Tl", "4a", 0, 0, 0], ["Cd", "4c", 0.25, 0.25, 0.25], ["F", "4e", 0, 0.25, 0.3276], ["F", "4e", 0, 0.25, 0.9269], ["F", "16j", 0.2038, 0.0507, 0.1191]], "relaxed_in": "r²SCAN", "before_relaxation": {"source": "a calculated one from the Alexandria database", "space_group": "Imma", "cell": {"a": 7.976, "b": 8.328, "c": 11.554}, "sites": [["Cs", "4e", 0, 0.25, 0.5983], ["Tl", "4a", 0, 0, 0], ["Cd", "4c", 0.25, 0.25, 0.25], ["F", "4e", 0, 0.25, 0.33], ["F", "4e", 0, 0.25, 0.9274], ["F", "16j", 0.2024, 0.0468, 0.1214]]}}, "notes_on_the_results": {"notes": ["DFT reaches this structure both by itself and after a learned potential has taken the relaxation's first steps. No distortion of lower symmetry was looked for, except any that an order of spins or orbitals brings, so the crystal may be unstable against one.", "Through its 6 F, Tl shares corners with 2 Tl (Tl–F–Tl 135°) and 4 Cd. Through its 6 F, Cd shares corners with 4 Tl and 2 Cd (Cd–F–Cd 131°). That count leaves out Cs.", "No moments survive from a start with parallel spins.", "The band gap is direct, at Γ."]}, "run_times": {"relaxation_and_ground_state": ["The learned potential PET-MAD, first guess at the structure, which DFT may not use (18 atoms): 14 s on 4 vCPUs (AMD EPYC).", "Our DFT code, r²SCAN single point, 4 runs (18 atoms): from 9 s (16 k-points) to 36 s (5×5×5 k-mesh) on 4 vCPUs, summing to 83 s.", "Our DFT code, r²SCAN relaxation, 2 runs (18 atoms): 11 s (16 k-points, 5 steps) and 26 s (3×3×3 k-mesh, 7 steps) on 4 vCPUs (AMD EPYC).", "Our DFT code, r²SCAN single point with band energies (18 atoms, 3×3×3 k-mesh, bands at 53 k-points): 12 s on 16 vCPUs (Intel Xeon).", "Our DFT code, r²SCAN single point with band energies (18 atoms, 3×3×3 k-mesh, bands at 4 k-points): 5 s on 4 vCPUs (AMD EPYC).", "Our DFT code, r²SCAN+SOC single point with band energies (18 atoms, 16 k-points, bands at 9 k-points): 10 s on 16 vCPUs (Intel Xeon).", "Together these used 15 vCPU-minutes."]}}